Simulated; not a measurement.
{"formula": "ZrTi2Rh3", "space_group": "P4/mmm", "property": "orbital make-up of the electronic states", "method": {"name": "r²SCAN, with Löwdin's projections of the states", "program": "our DFT code", "known_error": "In our tests on 61 crystals, our DFT code and VASP agreed within 0.05 eV on a centre and 1 point on a share nine times in ten, but another choice of orbitals often changes a share by 10 to 60% of itself, and typically moves a centre by 0.1 eV, or by 0.3 for an early metal's d and 0.7 for a metal's p."}, "notes": ["Our DFT code projects the states on free atoms' orbitals, made orthogonal by Löwdin's method, and our own script averages over energy, so counts and shares are approximate.", "A shell's centre is the mean energy of the middle 80% of its filled states, over all its element's atoms, and its marks are the means around their 10% and 90% points. Its count includes its share of the bonds, so a formally empty shell has one too.", "Energies are from the Fermi level, and states are counted down to −12 eV, or −17 for Zr 4d and Ti 3d. A shell may have gaps between its marks, so its centre is a mean and needn't be a level. Weight in a distant band can pull a mark far out, and the centre too.", "Densities of states are of both spins, and are converged to about 5%, except beside narrow peaks and in dips. Those at the Fermi level are averaged over about 0.1 eV, so beside a steep edge they take in its tail.", "The rest of the states lies in shells that aren't named, such as most elements' outer s, or in no orbital, as between the atoms. Most metals' empty p shells aren't projected on, so their neighbours' counts and shares take in part of that weight."], "caution": "The crystal's structure or ground state is in some doubt; see the notes after the results.", "structure": {"cell": {"a": 3.035, "c": 10.214}, "sites": [["Zr", "1a", 0, 0, 0], ["Ti", "2g", 0, 0, 0.3412], ["Rh", "1d", 0.5, 0.5, 0.5], ["Rh", "2h", 0.5, 0.5, 0.2006]], "relaxed_in": "r²SCAN", "starting_structure": "a calculated one from the Alexandria database"}, "values": {"filled_shells": {"Zr 4d": {"electrons_per_atom": 3.0, "centre_eV": -2.14, "lower_mark_eV": -4.5, "upper_mark_eV": -0.3}, "Ti 3d": {"electrons_per_atom": 2.7, "centre_eV": -3.03, "lower_mark_eV": -5.0, "upper_mark_eV": -0.5}, "Rh 4d": {"electrons_per_atom": 8.3, "centre_eV": -3.44, "lower_mark_eV": -4.9, "upper_mark_eV": -1.8}}, "states_at_the_fermi_level_per_eV_per_atom": 0.67, "mean_states_per_eV_per_atom_in_ranges_from_the_fermi_level": {"−1.5 to 0 eV": 0.53, "−0.3 to 0 eV": 0.53, "0 to 0.3 eV": 0.96, "0 to 1.5 eV": 1.42}, "shares_at_the_fermi_level_percent": {"Ti 3d": 36, "Rh 4d": 32, "Zr 4d": 23, "the rest": 8}, "states_at_the_fermi_level_per_eV_per_atom_of_its_element": {"Zr 4d": 0.94, "Ti 3d": 0.73, "Rh 4d": 0.44}}, "ground_state": {"method": "r²SCAN", "program": "our DFT code", "energy_above_hull_meV_per_atom": 28, "magnetic_order": "ferromagnetic", "kind_of_order_is_decided_in_this_method": false}, "notes_on_the_results": {"notes": ["Within 1.5 eV of the Fermi level the density of states, per eV and atom and averaged over about 0.1 eV, is highest (1.90) at +1.10 eV. Within 1.5 eV of the Fermi level it is lowest (0.37) at −1.15 eV.", "The remaining notes are on the crystal's structure and ground state.", "The magnetic order is undecided, since the lowest states are too close to rank with confidence. DFT often gives a metal weak moments that the real one lacks, so this one's may not be real."]}, "run_times": {"this_property": ["Our DFT code, r²SCAN single point with density of states (6 atoms, 576 k-points, 3,388-point k-mesh for the density of states, spin-polarised): 38 s on 16 vCPUs (AMD EPYC)."]}}